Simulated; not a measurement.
{"formula": "MgCd4O5", "space_group": "I4/mmm", "property": "spin–orbit splittings at the band edges", "method": {"name": "r²SCAN with spin–orbit coupling", "program": "dft", "known_error": "In our tests on 11 semiconductors with no atom heavier than tellurium, r²SCAN's split-off energies were typically 5% under the measured ones (in Carrier and Wei, arXiv:cond-mat/0403409), while its gaps are usually too narrow, and its spin splittings have had only one test against measurement (Sakano et al., arXiv:1205.3005)."}, "notes": ["The bands, and so the gap, were made self-consistent with spin–orbit coupling, with no atom moved.", "The crystal has an inversion, which with time reversal keeps every level twofold, so no band's spins are split.", "Coordinates of k are in the reciprocal axes of the conventional cell.", "The remaining notes are on the crystal's structure and ground state.", "Another structure of this formula, one from Alexandria in space group I4/m, lies 15 meV per atom below the crystal.", "The gap of an oxide of Zn, Cd, In or tetravalent Sn in r²SCAN is often half the real one."], "structure": {"cell": {"a": 3.281, "c": 23.119}, "sites": [["Mg", "2a", 0, 0, 0], ["Cd", "4e", 0, 0, 0.1977], ["Cd", "4e", 0, 0, 0.4029], ["O", "2b", 0, 0, 0.5], ["O", "4e", 0, 0, 0.0924], ["O", "4e", 0, 0, 0.3008]], "relaxed_in": "r²SCAN", "starting_structure": "a calculated one from the Alexandria database"}, "values": {"r²SCAN_gap_without_the_coupling_eV": 0.38, "r²SCAN_gap_with_the_coupling_eV": 0.38, "valence_top_at": "near k = (0.35, 0.1, 0)", "conduction_bottom_at": "Γ", "valence_spin_splitting_meV": 0, "valence_spin_splitting_coefficient_α_eV_Å": 0, "conduction_spin_splitting_meV": 0, "conduction_spin_splitting_coefficient_α_eV_Å": 0}, "ground_state": {"method": "r²SCAN", "program": "dft", "energy_above_hull_meV_per_atom": 60, "magnetic_order": "none"}, "notes_on_the_results": {"notes": ["Without the coupling, neither edge is a threefold level that lies clear of the other bands, so no split-off energy is given."]}, "run_times": {"this_property": ["r²SCAN+SOC single point with band energies (10 atoms, 128 k-points, with a search for the band edges over many further k-points): 12 s on 16 vCPUs (AMD EPYC)."]}}